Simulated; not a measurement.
{"formula": "BiCrHfO6", "space_group": "P4_2nm", "property": "magnetic ordering temperature, exchange couplings and magnons", "method": {"name": "r²SCAN+U (U = 1 eV on Cr) fit to collinear orders' energies, with a classical Monte Carlo", "program": "The DFT code and UppASD 6.0.2", "known_error": "On oxides and fluorides with a U it was mostly too low, and came within a quarter of the measured ordering temperature for 7 of 9 in our first test but only 1 of 11 in a second, where it gave 0.1 to 2 times the measured one, and it was far too high for a ferromagnetic iodide."}, "notes": ["The couplings are from the energies of collinear orders, with the relaxed crystal held. 12 runs were made, in cells of up to 36 atoms. The k-meshes have 24 to 75 points.", "The magnons are from linear spin-wave theory without anisotropy.", "The Curie–Weiss temperature is much rougher than an ordering temperature, and can have the wrong sign where couplings compete.", "A coupling's neighbours are the number of such pairs that an atom of its first site has, on average.", "With the same couplings, quantum spins S would have mean-field and Curie–Weiss temperatures (S + 1)/S times as large as these classical ones.", "With a U the couplings and magnons may still be too strong. Classical spins order too low, which can hide that in the temperature.", "The values leave out spin–orbit coupling.", "The remaining notes are on the crystal's structure and ground state.", "In our tests on oxides, the gap in r²SCAN with a U missed measured ones by 0.5 eV on average, and was about as often too wide as too narrow.", "r²SCAN+U can choose the wrong magnetic order, or give one to a crystal that really has none."], "caution": "Some of these results are doubtful; see the notes after them.", "values": {"neel_temperature_K": 13, "mean_field_temperature_K": 24, "curie_weiss_temperature_K": -56, "model_keeps_the_order": true, "magnon_bandwidth_meV": 5.0, "fastest_magnon_speed_km_per_s": 3.0, "slowest_magnon_speed_km_per_s": 1.9, "mean_spins_with_what_they_induce_μB": {"Cr": 3.0}, "chief_couplings": [{"pair": "Cr–Cr", "distance_Å": 4.77, "neighbours": 4, "spins": "opposed", "J_meV": -0.87}, {"pair": "Cr–Cr", "distance_Å": 5.85, "neighbours": 4, "spins": "opposed", "J_meV": -1.71}, {"pair": "Cr–Cr", "distance_Å": 5.85, "neighbours": 4, "spins": "parallel", "J_meV": -0.76}, {"pair": "Cr–Cr", "distance_Å": 6.75, "neighbours": 2, "spins": "parallel", "J_meV": -0.58}]}, "structure": {"cell": {"a": 4.774, "c": 9.553}, "sites": [["Bi", "2a", 0, 0, 0], ["Cr", "2a", 0, 0, 0.3336], ["Hf", "2a", 0, 0, 0.6656], ["O", "4c", 0.1884, 0.1884, 0.4962], ["O", "4c", 0.1912, 0.1912, 0.1749], ["O", "4c", 0.203, 0.203, 0.8315]], "relaxed_in": "r²SCAN+U (U = 1 eV on Cr)", "starting_structure": "a calculated one from the Alexandria database"}, "ground_state": {"method": "r²SCAN+U", "program": "dft", "energy_above_hull_meV_per_atom": 115, "magnetic_order": "antiferromagnetic"}, "notes_on_the_results": {"notes": ["They are fitted to E = −Σ J e·e over pairs of unit vectors, so a positive J favours parallel spins. There are 4 couplings, out to 6.8 Å, which take in those of longer bonds. The fit has no separate term for one bond within that reach, at 6.75 Å, so its coupling is either missing or taken in by others. The fit misses the energies by 0.12 meV per spin, where those energies span 10 meV per spin. So large a misfit could hide weak couplings that matter, so the results are rough.", "All of one atom's couplings add up to: Cr +6.14 meV. In such a sum each counts as positive where it favours this order. In the model, parallel spins lie 10 meV per spin above this order, with the structure held.", "In the model this order is stable against every small turn, so no spiral, canting or other order lies lower.", "Couplings that oppose this order cancel 41% of those that favour it. The Monte Carlo's figure is sensitive to errors in that share."]}, "run_times": {"this_property": ["r²SCAN+U single point, 8 runs (spin-polarised): from 19 s (18 atoms, 75 k-points) to 63 s (36 atoms, 32 k-points) on 4 vCPUs (AMD EPYC), summing to 5.5 min.", "r²SCAN+U single point, 4 runs (36 atoms, spin-polarised): from 22 s (32 k-points) to 28 s (24 k-points) on 16 vCPUs (AMD EPYC), summing to 99 s.", "UppASD, classical Heisenberg Monte Carlo temperature scan with the model's ground state and spin waves (4 spins and 28 couplings per cell, supercells of some thousands of spins): 15 s on 16 vCPUs (Intel Xeon).", "Together these used 53 vCPU-minutes."]}}